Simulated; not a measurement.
{"formula": "C9H14AgN5S3", "space_group": "P6_3/m", "property": "orbital make-up of the electronic states", "method": {"name": "r²SCAN+rVV10, with Löwdin's projections of the states", "program": "our DFT code", "known_error": "In our tests on 61 crystals, our DFT code and VASP agreed within 0.05 eV on a centre and 1 point on a share nine times in ten, but another choice of orbitals often changes a share by 10 to 60% of itself, and typically moves a centre by 0.1 eV, or by 0.3 for an early metal's d and 0.7 for a metal's p."}, "notes": ["Our DFT code projects the states on free atoms' orbitals, made orthogonal by Löwdin's method, and our own script averages over energy, so counts and shares are approximate.", "A shell's centre is the mean energy of the middle 80% of its filled states, over all its element's atoms, and its marks are the means around their 10% and 90% points. Its count includes its share of the bonds, so a formally empty shell has one too.", "Energies are from the valence-band top, and states are counted down to −12 eV. A shell may have gaps between its marks, so its centre is a mean and needn't be a level. Weight in a distant band can pull a mark far out, and the centre too.", "The shares of the highest filled and the lowest empty state are means over any states that are degenerate with them. Those within 0.3 eV can differ, since a flatter band nearby can outweigh that state.", "The rest of the states lies in shells that aren't named, such as most elements' outer s, or in no orbital, as between the atoms. Most metals' empty p shells aren't projected on, so their neighbours' counts and shares take in part of that weight.", "The remaining notes are on the crystal's structure and ground state.", "r²SCAN+rVV10 puts Cu's and Ag's filled d levels too high, so such a compound's gap is typically 0.6 to 1.1 eV too narrow, and can close."], "caution": "Some of these results are doubtful; see the notes after them.", "structure": {"cell": {"a": 10.066, "c": 7.117}, "sites": [["Ag", "2b", 0, 0, 0], ["C", "6h", 0.1767, 0.3563, 0.25], ["C", "12i", 0.1761, 0.6236, 0.6425], ["N", "4f", "1/3", "2/3", 0.5752], ["N", "6h", 0.1549, 0.4607, 0.25], ["H", "4f", "1/3", "2/3", 0.0699], ["H", "12i", 0.0984, 0.5102, 0.5866], ["H", "12i", 0.148, 0.7066, 0.5847], ["S", "6h", 0.0027, 0.7903, 0.25]], "relaxed_in": "r²SCAN+rVV10", "starting_structure": "a measured one from the Crystallography Open Database"}, "values": {"filled_shells": {"Ag 4d": {"electrons_per_atom": 9.9, "centre_eV": -2.5, "lower_mark_eV": -3.5, "upper_mark_eV": -0.8}, "C 2p": {"electrons_per_atom": 2.6, "centre_eV": -5.85, "lower_mark_eV": -9.1, "upper_mark_eV": -4.0}, "N 2p": {"electrons_per_atom": 3.3, "centre_eV": -4.82, "lower_mark_eV": -9.4, "upper_mark_eV": -1.4}, "H 1s": {"electrons_per_atom": 0.6, "centre_eV": -6.62, "lower_mark_eV": -10.1, "upper_mark_eV": -4.1}, "S 3p": {"electrons_per_atom": 4.4, "centre_eV": -2.94, "lower_mark_eV": -7.0, "upper_mark_eV": -0.3}}, "shares_within_0.3_eV_of_the_valence_band_top_percent": {"S 3p": 52, "Ag 4d": 27, "N 2p": 18, "C 2p": 1, "the rest": 2}, "shares_within_0.3_eV_of_the_conduction_band_bottom_percent": {"C 2p": 30, "N 2p": 23, "H 1s": 5, "S 3p": 3, "the rest": 39}, "shares_of_the_highest_filled_state_percent": {"S 3p": 50, "Ag 4d": 28, "N 2p": 18, "C 2p": 1, "the rest": 2}, "shares_of_the_lowest_empty_state_percent": {"C 2p": 41, "N 2p": 19, "H 1s": 7, "S 3p": 2, "the rest": 30}}, "ground_state": {"method": "r²SCAN+rVV10", "program": "our DFT code", "energy_above_hull_meV_per_atom": 196, "magnetic_order": "none"}, "notes_on_the_results": {"notes": ["What a shell has below the lowest energy that is counted, as in the 2s bands of N, O and F, is left out, so its count can be short. That limit may run through a band here, so the marks and centres of H 1s may depend on it."]}, "run_times": {"this_property": ["Our DFT code, r²SCAN+rVV10 single point with density of states (64 atoms, 36 k-points, 392-point k-mesh for the density of states): 52 s on 16 vCPUs (AMD EPYC)."]}}